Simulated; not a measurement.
{"formula": "LaH2", "space_group": "Fm-3m", "property": "relaxed structure and ground state", "method": {"name": "rev-vdW-DF2", "program": "VASP 6.6.1", "in_general": "The crystal is relaxed with density functional theory in VASP, a plane-wave PAW code, using rev-vdW-DF2, a nonlocal van der Waals functional, with spin. DFT starts from a learned potential's guess (PET-MAD or PET-OMat) where that lies near the starting structure, and from the starting structure too where the guess goes far. A few collinear magnetic orders are tried wherever a moment survives, and the relaxation keeps the starting symmetry unless such an order lowers it. All this is at 0 K, for perfectly ordered crystals, without zero-point energy, spin–orbit coupling or a Hubbard U. VASP gives the energies, forces and stresses, and our own optimiser moves the atoms and the cell, with the stress corrected for the finite cutoff."}, "values": {"volume_Å3_per_atom": 14.9, "density_g_per_cm3": 5.23, "formation_energy_eV_per_atom": -0.666, "band_gap_eV": 0.0, "magnetic_order": "none"}, "structure": {"cell": {"a": 5.634}, "sites": [["La", "4a", 0, 0, 0], ["H", "8c", 0.25, 0.25, 0.25]], "relaxed_in": "rev-vdW-DF2", "starting_structure": "a measured one from the Crystallography Open Database", "before_relaxation": {"space_group": "Fm-3m", "cell": {"a": 5.658}, "sites": [["La", "4a", 0, 0, 0], ["H", "8c", 0.25, 0.25, 0.25]]}}, "measured": ["Measured at an unlisted temperature: a = 5.658 Å (Zeitschrift für Physikalische Chemie (Frankfurt Am Main) 114, 45, 1979; COD 1538926). The relaxed volume is 1.3% smaller."], "notes_on_the_results": {"notes": ["Relaxed LaH₂: space group Fm-3m, 3 atoms in the primitive cell, 14.90 Å³ per atom, 5.23 g/cm³", "Neighbours: La has 8 H at 2.44 Å and 12 La at 3.98 Å [LaH₈ cube]. H has 4 La at 2.44 Å.", "Formation energy: −0.666 eV per atom, from double hcp La (space group P6_3/mmc) and H₂ molecules.", "Magnetism: no moments. No lower state came from starting with parallel spins. The first, coarse run had moments, which died in the relaxation.", "Band gap (rev-vdW-DF2): none, so it is a metal. The density of states at the Fermi level, averaged over about 0.1 eV, is 0.33 per eV per atom."]}, "run_times": {"this_calculation": ["VASP, rev-vdW-DF2 single point, 3 runs (3 atoms, light settings): from 22 s (5×5×5 k-mesh, spin-polarised) to 94 s (8×8×8 k-mesh) on 16 vCPUs (Intel Xeon), summing to 2.7 min.", "The learned potential PET-OMat, finite-difference Hessian to precondition DFT's relaxation, 3 runs (3 atoms): 10 to 13 s each on 4 vCPUs (AMD EPYC), summing to 33 s.", "VASP, rev-vdW-DF2 relaxation, 3 runs (3 atoms, 3 steps): from 49 s (14×14×14 k-mesh) to 60 s (432 k-points, spin-polarised) on 16 vCPUs, summing to 2.8 min.", "VASP, rev-vdW-DF2 single point with band energies (3 atoms, 1,024 k-points, bands at 96 k-points): 26 s on 16 vCPUs (AMD EPYC).", "Together these used 97 vCPU-minutes."]}}